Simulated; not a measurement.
{"material": "amorphous SiO₂/largely crystalline HfO₂ with an oxide layer of 50% Be and 50% P, at 3.6×10¹⁴ cations/cm²", "family": "thinner and thicker dipole layers between amorphous silica and largely crystalline hafnia", "design": {"dopant": "P", "codopant": "Be", "share": 50, "cations": 4}, "added_cations_1e14_per_cm2": {"Be": 1.81, "P": 1.81}, "method": "Learned potentials made this structure. NEP89 quenched the two films, and PET-MAD relaxed them, and then, with every mass set to 25 u, melted the middle of the stack at 5000 K, held it at 3200 K for 4.5 ps, cooled it to 1400 K in 9 ps and then to 100 K, and relaxed it. r²SCAN at 500 eV (PAW, Γ point, dipole correction) then relaxed it for up to 12 steps, towards 0.12 eV/Å. Atoms tagged 0 stayed where the potentials put them, and those tagged 2 moved as one body. The undoped stacks' and crystalline oxides' values were calculated beforehand in the DFT code, with the same PAW files. A threshold shift is the vacuum step of a blank, which is the same stack with a layer of HfO₂, less this stack's. In trials with P alone, at eight cations a cell, no chain of bonds joined the silica to the hafnia in 3 of 16 cells. The shift of such a cell is that of two separate faces with the oxide between them, and not of a bonded gate stack. The blank's layer has as many cations as this one. What HSE06 adds to the blank is taken from a blank with eight. No cell was tested for whether bonds still join the silica to the hafnia.", "check_against_measurements": "At this dose the method failed its check. With La, Al and Y, mean shifts from the blank were 0.165 V off, where predicting no shift gives 0.166, though the three came out in the measured order. From the stack with no layer, which wasn't the check's zero, they were 0.05 V off. The measured values were interpolated or scaled from other doses, and the other elements and quantities are unchecked at this one. No measured shift was compared for Be. No measured shift was compared for P.", "limits": "There is no silicon channel, gate metal or fixed charge, and the layer was put at the interface by hand. The potentials have no explicit long-range electrostatics. PET-MAD's energies favour large dipoles more than r²SCAN's do, so it probably exaggerates differences between layers. The slab's free faces can set its gap. The melt's height is fixed by an assumed volume for each oxide, which the added thickness mostly repeats.", "note": "This is one small glass. Its step scatters from glass to glass by 0.6 to 1.2 V, depending on the layer, so only the mean of many is a prediction. A state's shares are as the DFT code divides it among the atoms, and another division would give other shares.", "zero_of_the_shifts": "The blank only adds HfO₂ to HfO₂, which should shift nothing, yet its vacuum step lies 0.21 ± 0.05 V from that of the stack with no layer, for an unknown cause. So the zero of these shifts is unsure by about that much, and those from the blank were mostly more negative than the measured ones. This layer's mean shift is negative from the blank and positive from the stack with no layer, so the calculation doesn't show which way it moves a threshold.", "threshold_shift_of_all_cells_V": {"mean": -0.17, "standard_error": 0.089, "cells": 127, "mean_from_the_stack_with_no_layer": 0.041}, "r2SCAN": {"vacuum_step_hafnia_less_silica_eV": -1.907, "slab_gap_eV": 3.843, "highest_filled_state_shares": {"O": 0.95, "Si": 0.04, "Hf": 0.01, "P": 0.0, "Be": 0.0}, "lowest_empty_state_shares": {"O": 0.39, "Si": 0.0, "Hf": 0.6, "P": 0.0, "Be": 0.0}, "threshold_shift_V": 0.375, "largest_force_left_eV_per_angstrom": 0.078, "dopants": {"Be": {"effective_coordination_number": 3.92, "oxygen_bond_angstrom": 1.636, "share_of_its_oxygens_on_Si": 0.0, "share_of_its_oxygens_on_Hf": 0.86}, "P": {"effective_coordination_number": 3.9, "oxygen_bond_angstrom": 1.536, "share_of_its_oxygens_on_Si": 0.25, "share_of_its_oxygens_on_Hf": 0.62}}, "Si_O_Si_bridges": 44, "oxygens_on_one_Si": 8, "O_O_bonds": 0}, "structure_from_the_learned_potentials": {"cell_angstrom": [10.5, 10.5, 28.0], "elements": "O O O O O O Si O Si Si Si O O O O O Si Si Si O O O O O O Si Si Si O O O Si O O O O Si O O O O Si O O O O Si Si O O Si Si O O Si O O O O O Si Si Si Si O O O Si O O O Si O O Hf O O Hf Hf Hf O O O Hf O O O O Hf O O O Hf O O Hf O O O O Hf O Hf O O Hf O O O O O O Hf Hf Hf O Hf Hf O O O Hf Hf O Hf O O O Hf O Hf O O O O O O O O Hf Hf O O Hf P O O Be O O O O Be P O", "tags": "01000110010010111010110110011101111010000110111101110000110000011010101022221112112112212212212122211122122221112211111112221112121121212122221111111111111", "positions_angstrom": [[2.609, 7.785, 8.345], [6.923, 5.064, 11.802], [5.663, 5.964, 8.562], [4.306, 8.141, 6.396], [8.296, 1.01, 6.233], [7.146, 7.778, 12.336], [8.539, 1.226, 12.057], [8.242, 5.737, 7.557], [5.286, 4.387, 8.495], [0.088, 5.841, 11.109], [10.488, 8.053, 6.51], [6.395, 3.799, 7.486], [2.403, 2.991, 12.93], [2.153, 3.563, 5.776], [5.762, 3.761, 9.888], [1.025, 9.691, 9.735], [2.239, 4.259, 11.989], [8.825, 5.439, 6.07], [1.227, 8.124, 9.226], [3.838, 4.085, 7.834], [4.158, 1.521, 9.656], [3.372, 5.394, 12.315], [0.274, 1.742, 6.066], [7.769, 2.522, 11.384], [4.36, 7.524, 13.454], [6.728, 1.001, 6.563], [0.624, 3.317, 6.311], [4.597, 8.66, 14.614], [7.632, 6.881, 9.888], [9.448, 0.471, 10.922], [6.477, 1.127, 8.191], [5.365, 0.507, 9.173], [0.87, 5.102, 12.318], [7.586, 0.02, 12.661], [5.298, 2.664, 12.032], [6.797, 8.0, 7.581], [0.845, 3.562, 9.487], [1.538, 8.068, 5.992], [9.853, 0.628, 8.261], [2.889, 5.972, 6.321], [6.051, 10.086, 6.139], [3.736, 6.063, 13.726], [0.739, 1.989, 9.887], [4.785, 4.361, 5.417], [3.61, 0.639, 12.162], [2.191, 4.003, 10.348], [4.671, 1.348, 11.247], [0.043, 0.53, 9.72], [9.567, 6.902, 5.772], [10.238, 4.651, 10.034], [7.388, 9.062, 13.296], [7.678, 6.498, 11.46], [9.976, 4.324, 5.741], [4.895, 9.647, 8.461], [7.15, 6.618, 8.374], [6.222, 2.207, 5.58], [6.889, 5.969, 15.367], [0.969, 7.07, 10.446], [7.487, 4.775, 5.307], [0.604, 3.731, 7.865], [3.409, 4.463, 6.299], [5.507, 8.925, 7.143], [6.265, 3.812, 5.866], [6.493, 3.544, 11.311], [2.704, 6.138, 14.972], [0.049, 7.833, 8.162], [9.355, 1.796, 13.338], [2.859, 7.511, 6.761], [9.247, 6.398, 11.805], [9.984, 9.557, 6.161], [5.895, 0.336, 10.709], [9.77, 0.587, 6.654], [8.851, 3.625, 20.679], [1.858, 8.876, 20.686], [7.101, 10.29, 21.164], [3.601, 1.23, 22.693], [8.993, 5.832, 17.656], [6.099, 1.469, 16.064], [2.111, 3.542, 18.582], [5.353, 2.377, 22.267], [7.032, 4.672, 19.038], [6.5, 2.436, 17.75], [3.607, 8.921, 22.644], [0.262, 5.542, 16.688], [3.619, 9.899, 14.535], [1.854, 6.154, 20.876], [7.104, 6.481, 22.688], [4.489, 1.997, 15.071], [7.103, 5.04, 21.162], [1.854, 3.626, 20.681], [8.886, 8.757, 16.562], [5.356, 3.623, 20.68], [3.602, 10.289, 21.167], [3.674, 7.728, 18.466], [8.853, 8.874, 20.682], [9.001, 0.069, 18.065], [0.104, 6.48, 22.69], [5.352, 0.903, 20.878], [7.103, 1.231, 22.688], [9.819, 3.69, 16.348], [9.786, 1.902, 15.271], [5.063, 0.076, 17.137], [8.852, 2.378, 22.264], [3.604, 3.672, 22.638], [2.037, 4.59, 16.915], [1.855, 7.625, 22.268], [1.854, 0.904, 20.878], [0.102, 1.232, 22.691], [3.605, 6.479, 22.689], [0.212, 4.494, 18.866], [0.605, 9.089, 15.246], [3.559, 4.856, 18.984], [0.103, 10.291, 21.166], [3.604, 5.04, 21.162], [1.948, 8.922, 18.512], [10.336, 0.551, 16.652], [3.052, 1.325, 13.945], [5.32, 3.687, 18.577], [6.48, 7.504, 18.084], [9.831, 6.88, 15.352], [5.073, 4.896, 16.752], [5.354, 7.626, 22.264], [1.853, 2.377, 22.266], [0.102, 8.922, 22.642], [7.747, 7.03, 16.797], [3.589, 10.172, 19.123], [7.139, 10.106, 18.949], [8.853, 0.901, 20.876], [3.368, 6.414, 16.925], [5.352, 8.874, 20.679], [5.361, 9.087, 18.52], [9.178, 1.936, 18.517], [5.354, 6.152, 20.874], [0.126, 9.851, 19.016], [7.101, 8.923, 22.638], [2.288, 10.308, 17.113], [7.103, 3.674, 22.64], [3.586, 2.248, 18.206], [0.1, 3.673, 22.637], [0.103, 5.041, 21.163], [8.854, 7.626, 22.267], [8.854, 6.153, 20.876], [4.93, 4.986, 14.243], [8.809, 3.797, 18.474], [9.777, 8.434, 15.261], [8.021, 1.001, 15.846], [1.416, 7.144, 17.414], [1.179, 0.04, 15.989], [8.861, 8.779, 14.07], [4.533, 7.825, 16.032], [1.271, 1.25, 14.911], [6.679, 3.495, 15.317], [3.589, 0.604, 17.751], [5.912, 4.776, 15.384], [6.214, 9.121, 14.43]]}, "structure_after_r2SCAN": {"cell_angstrom": [10.5, 10.5, 28.0], "elements": "O O O O O O Si O Si Si Si O O O O O Si Si Si O O O O O O Si Si Si O O O Si O O O O Si O O O O Si O O O O Si Si O O Si Si O O Si O O O O O Si Si Si Si O O O Si O O O Si O O Hf O O Hf Hf Hf O O O Hf O O O O Hf O O O Hf O O Hf O O O O Hf O Hf O O Hf O O O O O O Hf Hf Hf O Hf Hf O O O Hf Hf O Hf O O O Hf O Hf O O O O O O O O Hf Hf O O Hf P O O Be O O O O Be P O", "tags": "01000110010010111010110110011101111010000110111101110000110000011010101022221112112112212212212122211122122221112211111112221112121121212122221111111111111", "positions_angstrom": [[2.609, 7.785, 8.345], [6.986, 5.032, 11.776], [5.663, 5.964, 8.562], [4.306, 8.141, 6.396], [8.296, 1.01, 6.233], [7.195, 7.752, 12.298], [8.569, 1.21, 11.994], [8.242, 5.737, 7.557], [5.286, 4.387, 8.495], [0.149, 5.848, 11.107], [10.488, 8.053, 6.51], [6.395, 3.799, 7.486], [2.502, 3.067, 12.925], [2.153, 3.563, 5.776], [5.762, 3.763, 9.887], [1.066, 9.702, 9.704], [2.34, 4.303, 11.941], [8.825, 5.439, 6.07], [1.237, 8.133, 9.212], [3.838, 4.085, 7.834], [4.171, 1.549, 9.602], [3.516, 5.415, 12.191], [0.274, 1.742, 6.066], [7.783, 2.49, 11.326], [4.572, 7.501, 13.411], [6.728, 1.001, 6.563], [0.624, 3.317, 6.311], [4.749, 8.64, 14.576], [7.673, 6.863, 9.876], [9.494, 0.454, 10.892], [6.477, 1.127, 8.191], [5.363, 0.505, 9.157], [0.991, 5.162, 12.305], [7.619, 0.004, 12.613], [5.324, 2.641, 12.012], [6.797, 8.0, 7.581], [0.885, 3.558, 9.477], [1.538, 8.068, 5.992], [9.853, 0.628, 8.261], [2.889, 5.972, 6.321], [6.051, 10.086, 6.139], [3.948, 6.028, 13.606], [0.793, 1.984, 9.869], [4.785, 4.361, 5.417], [3.539, 0.678, 12.056], [2.243, 4.005, 10.314], [4.655, 1.366, 11.192], [0.087, 0.533, 9.691], [9.567, 6.902, 5.772], [10.291, 4.641, 10.06], [7.492, 9.033, 13.234], [7.734, 6.465, 11.438], [9.976, 4.324, 5.741], [4.895, 9.647, 8.461], [7.15, 6.618, 8.374], [6.222, 2.207, 5.58], [7.076, 5.8, 15.282], [0.994, 7.086, 10.436], [7.487, 4.775, 5.307], [0.604, 3.731, 7.865], [3.409, 4.463, 6.299], [5.507, 8.925, 7.143], [6.265, 3.812, 5.866], [6.516, 3.525, 11.286], [2.936, 6.077, 14.861], [0.049, 7.833, 8.162], [9.387, 1.785, 13.262], [2.859, 7.511, 6.761], [9.297, 6.37, 11.807], [9.984, 9.557, 6.161], [5.866, 0.327, 10.699], [9.77, 0.587, 6.654], [8.955, 3.467, 20.462], [1.962, 8.718, 20.469], [7.206, 10.131, 20.947], [3.706, 1.072, 22.476], [9.139, 5.788, 17.525], [6.154, 1.275, 15.837], [2.205, 3.403, 18.367], [5.457, 2.219, 22.05], [7.132, 4.504, 18.805], [6.478, 2.211, 17.531], [3.711, 8.763, 22.427], [0.378, 5.468, 16.516], [3.827, 9.911, 14.408], [1.959, 5.996, 20.659], [7.208, 6.322, 22.471], [4.527, 2.022, 15.021], [7.207, 4.881, 20.946], [1.958, 3.468, 20.465], [9.001, 8.662, 16.393], [5.46, 3.465, 20.463], [3.707, 10.131, 20.95], [3.742, 7.576, 18.357], [8.957, 8.716, 20.465], [9.054, -0.027, 17.855], [0.209, 6.322, 22.474], [5.456, 0.744, 20.662], [7.208, 1.073, 22.472], [9.911, 3.614, 16.216], [9.859, 1.818, 15.176], [5.133, -0.063, 16.936], [8.956, 2.219, 22.047], [3.709, 3.514, 22.421], [2.133, 4.479, 16.713], [1.96, 7.467, 22.051], [1.958, 0.746, 20.661], [0.207, 1.074, 22.474], [3.709, 6.32, 22.472], [0.34, 4.396, 18.697], [0.728, 8.997, 15.084], [3.659, 4.716, 18.763], [0.208, 10.133, 20.95], [3.708, 4.881, 20.945], [2.016, 8.811, 18.307], [10.457, 0.448, 16.513], [3.115, 1.349, 13.862], [5.412, 3.523, 18.357], [6.577, 7.309, 17.966], [9.956, 6.797, 15.166], [5.186, 4.746, 16.555], [5.458, 7.468, 22.047], [1.958, 2.219, 22.049], [0.207, 8.764, 22.425], [7.862, 6.947, 16.674], [3.682, 10.032, 18.912], [7.213, 9.938, 18.733], [8.958, 0.743, 20.659], [3.502, 6.274, 16.823], [5.456, 8.716, 20.462], [5.424, 8.914, 18.278], [9.19, 1.844, 18.297], [5.458, 5.993, 20.657], [0.214, 9.745, 18.812], [7.205, 8.764, 22.422], [2.386, 10.187, 16.905], [7.208, 3.515, 22.423], [3.639, 2.09, 18.019], [0.205, 3.515, 22.42], [0.207, 4.883, 20.947], [8.958, 7.468, 22.05], [8.958, 5.995, 20.659], [5.141, 4.927, 14.052], [8.942, 3.717, 18.283], [9.898, 8.347, 15.096], [8.136, 0.861, 15.784], [1.526, 7.033, 17.235], [1.262, -0.059, 15.813], [8.998, 8.738, 13.91], [4.675, 7.816, 16.009], [1.332, 1.176, 14.756], [6.811, 3.338, 15.129], [3.675, 0.469, 17.557], [6.069, 4.631, 15.222], [6.384, 9.098, 14.444]]}, "run_times": ["melt and quench of 2 cells with the learned potential PET-MAD, 64 runs (155 atoms): 3,953 to 5,178 s each on 4 vCPUs (AMD EPYC).", "r²SCAN relaxation, 128 runs (155 atoms): 99 to 904 s each on 16 vCPUs (AMD EPYC, Intel Xeon).", "HSE06 single point, 3 runs (155 atoms): 358 to 512 s each on 16 vCPUs (AMD EPYC)."]}